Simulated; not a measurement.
{"formula": "Na2Se3", "space_group": "Pnma", "property": "point defect", "of": {"defect": "F on Se's site", "site": ["Se", "4c", 0.2455, 0.25, 0.843]}, "method": {"name": "HSE06 supercell at one k-point, with the atoms held where r²SCAN left them after a search in PBEsol, and corrected for its size", "program": "VASP 6.6.1, with our DFT code for the band gap and the permittivities, and pydefect 0.10.1 for the correction", "known_error": "Twenty donors' levels were 0.13 eV from measured ones on average, but the eight deeper than 0.1 eV were 0.3 off and the worst 1.2; it binds localised holes less deeply than our study in r²SCAN, by up to 2 eV in the widest gaps."}, "notes": ["Charges from +1 to −1 were calculated, in a supercell of 80 atoms whose images lie 11.9 Å apart. There, at one mean-value k-point, away from Γ, VASP relaxed twelve defect structures with PBEsol, and then, with r²SCAN, the best at each charge that the defect held. A relaxation stops, often at its first step in the second functional, once it is predicted to gain under 4 meV more in the first or 8 meV in the second, and that gain is counted. One that runs out of steps may have up to 50 meV left. The size correction (after Kumagai and Oba) uses a static permittivity of 6.0 to 18.8 by axis. Of two sites it is on the one that is lowest at a charge of +1, by 0.08 eV in PBEsol. Its other charges were started only there, and on another site its levels may differ.", "Only the nearest neighbours are listed, so longer bonds may be left out."], "caution": "Some of these results are doubtful; see the notes after them.", "structure": {"cell": {"a": 14.012, "b": 8.409, "c": 4.204}, "sites": [["Na", "8d", 0.1216, 0.0265, 0.2003], ["Se", "4c", 0.0204, 0.25, 0.647], ["Se", "4c", 0.2455, 0.25, 0.843], ["Se", "4c", 0.3813, 0.25, 0.197]], "relaxed_in": "r²SCAN", "starting_structure": "a guess, made by putting other elements into another crystal's structure, and relaxing or resizing it with learned potentials"}, "values": {"host_band_gap_eV": 1.4, "stable_charges": [1, -1], "transition_levels": [{"charges": "+1/-1", "above_valence_band_eV": 0.39, "below_conduction_band_eV": 1.0}]}, "ground_state": {"method": "r²SCAN", "program": "our DFT code", "energy_above_hull_meV_per_atom": 0, "magnetic_order": "none"}, "notes_on_the_results": {"notes": ["VASP then ran HSE06 on three of the defect's structures and on the perfect cell, with the atoms held. Those are the states that were stable in r²SCAN or might become so, and the hybrid hasn't tested any other charge. The valence-band top is the perfect cell's highest level, moved by r²SCAN's step from its k-point to the true top, and the gap of 1.4 eV is HSE06's by our DFT code.", "As the Fermi level rises through the gap, the defect's charge goes from +1 to −1. (+1/−1) lies 0.39 eV above the valence-band top and 1.00 eV below the conduction-band bottom. It takes more than one electron at once (negative U), and there the charge 0 lies 0.17 eV higher.", "Counting from the valence-band top, the study from r²SCAN's energies, in the same gap, has (+1/0) at 0.32 eV; (0/−1) at 0.33 eV. That study's energy at a charge of 0 isn't plain r²SCAN's, whose self-interaction tends to spread a carrier. The trapped hole's energy is taken from its orbital, as calculated in the same structure without that carrier.", "At a charge of +1, it has 4 Na at 2.33 to 2.62 Å, where Se had 1 Se at 2.42 Å (of which 1 Se is now 2.86 Å away), and lies 0.5 Å off the site, and one Se atom has moved 0.8 Å away from the defect's site. At a charge of −1, it has 4 Na at 2.29 to 2.40 Å, where Se had 1 Se at 2.42 Å (of which 1 Se is now 3.62 Å away), and lies 0.5 Å off the site, and one Se atom has moved 1.3 Å away from the defect's site.", "With self-interaction taken out, the study in r²SCAN traps a hole 0.33 eV from the valence-band top, at a charge of 0. Methods can differ by half an eV or more on such a carrier, even on one structure.", "It didn't settle on every site, so a lower one may have been missed.", "The remaining notes are on the crystal's structure and ground state.", "Learned potentials relaxed some other structures of this formula and put them higher, and DFT didn't calculate them, so one may still be lower.", "At its size, the gap in r²SCAN is typically 20 to 40% too narrow, by our tests, and can be under half the real one."]}, "run_times": {"this_property": ["Our DFT code, r²SCAN single point (20 atoms, 30 k-points): 29 s on 4 vCPUs (Intel Xeon).", "Our DFT code, HSE06 single point with band energies (20 atoms, 32 k-points, bands at 2 k-points): 2.7 min on 32 vCPUs (Intel Xeon).", "Our DFT code, r²SCAN single point with band energies (20 atoms, 42 k-points, bands at 4 k-points): 45 s on 4 vCPUs (Intel Xeon).", "Our DFT code, r²SCAN DFPT Γ-point phonons, permittivity and Born charges with their ground state (20 atoms, 48 k-points, further k-points of its own for the field's response): 3.3 min on 16 vCPUs (Intel Xeon).", "Our DFT code, r²SCAN DFPT Γ-point phonons with their ground state (20 atoms, 180 k-points): 4.6 min on 16 vCPUs (Intel Xeon).", "pydefect, finite-size charge corrections, 29 runs: 2 to 6 s each on 4 vCPUs, summing to 1.7 min.", "Its runs, timed or not, include those on the perfect crystal, and the semilocal search for the defect's structures."]}}